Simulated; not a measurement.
{"formula": "Na4BiH", "space_group": "C2/m", "property": "relaxed structure and formation energy", "method": {"name": "r²SCAN+rVV10", "program": "dft"}, "notes": ["A learned potential took the relaxation's first steps, and DFT finished it. No distortion of lower symmetry was looked for, except any that an order of spins or orbitals brings, so the crystal may be unstable against one.", "The values with spin–orbit coupling rest on a further run, with no atom moved. All the others leave it out.", "The hull is built from a list of measured and predicted phases of these elements, in the same method. Most of those were relaxed by a learned potential and then loosely by DFT, which in a few left the potential's cell as it was.", "Without spin–orbit coupling, which lowers free atoms of Tl, Pb, Bi and Po, the cohesive energy is too high.", "A label such as Na1 counts that element's sites, in the structure's order.", "The formation energy is relative to bcc Na, rhombohedral Bi and H₂ molecules.", "Our list of phases has no other structure of this formula, so none was compared.", "Without spin–orbit coupling, the gap in r²SCAN+rVV10 of a compound of Pb, Bi or Po can be far wider than the real one, as it is in PbTe and Bi₂Te₃.", "With spin–orbit coupling a gap in r²SCAN+rVV10 is usually too narrow, so it needn't be nearer the real one than the gap without."], "structure": {"cell": {"a": 16.248, "b": 6.778, "c": 5.575, "beta": 101.96}, "sites": [["Na", "4g", 0, 0.2461, 0], ["Na", "4i", 0.1895, 0, 0.1596], ["Na", "8j", 0.1433, 0.2469, 0.6659], ["Bi", "4i", 0.3302, 0, 0.7969], ["H", "4i", 0.0694, 0, 0.8183]], "relaxed_in": "r²SCAN+rVV10", "before_relaxation": {"source": "a calculated one from the Alexandria database", "space_group": "C2/m", "cell": {"a": 16.491, "b": 6.848, "c": 5.654, "beta": 101.98}, "sites": [["Na", "4g", 0, 0.2447, 0], ["Na", "4i", 0.1895, 0, 0.1582], ["Na", "8j", 0.1422, 0.2464, 0.6627], ["Bi", "4i", 0.33, 0, 0.7974], ["H", "4i", 0.0696, 0, 0.8184]]}}, "values": {"formation_energy_eV_per_atom": -0.366, "energy_above_hull_meV_per_atom": 64, "cohesive_energy_eV_per_atom": 1.94, "band_gap_eV": 1.09, "gap_is_direct": false, "least_direct_gap_eV": 1.36, "density_g_per_cm3": 3.34, "volume_Å3_per_atom": 25.02, "magnetic_order": "none", "formation_energy_with_spin_orbit_eV_per_atom": -0.357, "band_gap_with_spin_orbit_eV": 0.79, "least_direct_gap_with_spin_orbit_eV": 1.05, "dimensions_of_bonding": 3, "is_polar": false, "nearest_neighbours_Å": {"Na–H": 2.32, "Na–Bi": 3.2}, "neighbours": {"Na1": "2 H at 2.36 Å (90° apart) and 2 Bi at 3.25 Å (Bi–Na–Bi 116°)", "Na2": "1 H at 2.43 Å, 8 Na at 3.18 to 3.49 Å and 4 Bi (1 at 3.35, 2 at 3.42 and 1 at 3.80 Å)", "Na3": "1 H at 2.32 Å, 6 Na at 3.18 to 3.49 Å and 3 Bi (1 at 3.20, 1 at 3.40 and 1 at 3.41 Å)", "Bi": "12 Na at 3.20 to 3.80 Å", "H": "5 Na (2 at 2.32, 2 at 2.36 and 1 at 2.43 Å) [HNa₅ square pyramid]"}, "lowest_mixture_of_other_formulas": [{"formula": "Na3Bi", "space_group": "P6_3/mmc", "share_of_atoms": 0.667, "formation_energy_eV_per_atom": -0.495, "structure_is_from": "the Materials Project"}, {"formula": "NaH", "space_group": "Fm-3m", "share_of_atoms": 0.333, "formation_energy_eV_per_atom": -0.3, "structure_is_from": "the Materials Project"}], "energy_above_that_mixture_meV_per_atom": 64}, "notes_on_the_results": {"notes": ["No moments survive from a start with parallel spins.", "The band gap is indirect, from Γ to the zone-boundary point k = (1, 0, −0.5). The least direct gap lies at a point near k = (0.02, 0.18, 0). Here k is in the reciprocal axes of the conventional cell."], "on_the_method": {"known_error": "On compounds with a large volume per atom in our tests, it missed measured formation enthalpies by 0.06 eV per atom and volumes by 1.7% on average. Its competing phases and elements may have used any of our builds. Put on one zero, their energies agreed within 0.13 meV per atom in nine of ten, but about one magnetic run in fifty ended in another state."}}, "run_times": {"relaxation_and_ground_state": ["The learned potential PET-MAD, first guess at the structure, which DFT may not use (12 atoms): 22 s on 4 vCPUs (AMD EPYC).", "r²SCAN+rVV10 single point, 2 runs (12 atoms): 5 s (24 k-points) and 9 s (32 k-points, spin-polarised) on 4 vCPUs (AMD EPYC).", "r²SCAN+rVV10 single point (12 atoms, 147 k-points): 4 s on 16 vCPUs (AMD EPYC).", "r²SCAN+rVV10 relaxation (12 atoms, 32 k-points, 5 steps): 11 s on 16 vCPUs (Intel Xeon).", "r²SCAN+rVV10 single point with band energies (12 atoms, 32 k-points, bands at 77 k-points): 5 s on 16 vCPUs (AMD EPYC).", "r²SCAN+rVV10 single point with band energies, 4 runs (12 atoms, 32 k-points): from 5 s (bands at 25 k-points) to 6 s (bands at 15 k-points) on 4 vCPUs (AMD EPYC), summing to 23 s.", "r²SCAN+rVV10+SOC single point with band energies, 2 runs (12 atoms, 24 k-points): 6 s (with a search for the band edges over many further k-points) and 11 s (bands at 12 k-points) on 16 vCPUs.", "Together these used 14 vCPU-minutes."]}}